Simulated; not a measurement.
{"material": "TaNi₃ on 3C-SiC(110)", "family": "contacts to silicon carbide", "design": {"semiconductor": "3C-SiC", "face": "(110)", "contact": "TaNi3"}, "name": "TaNi₃ on 3C-SiC(110)", "semiconductor": "3C-SiC", "semiconductor_face": "(110)", "contact": "TaNi3", "contact_structure": "relaxed from COD 1522612", "contact_space_group": "I4/mmm", "spin": "none, so any magnetic order is left out", "terminating_element": null, "segregated_element": null, "method": "Periodic cells of alternating semiconductor and contact, each with two interfaces and its own orientation of the contact, which takes the strain. The learned potential PET-MAD chose each cell's endings and arrangement. Our DFT code then relaxed all but the semiconductor's middle in r²SCAN (PAW, 480 eV). A barrier joins r²SCAN's Fermi level to the bulk's HSE06 band edges through the electrostatic potential in that middle, with spin–orbit coupling in the valence edge. It and the interface energy are means of the cell's two interfaces. The interface energy is against the bulk semiconductor and the strained contact, whose strain energy is the learned potential's, at the chemical potentials given, which are in the middle of any range that is left free, and against the pure element for any added atoms. That with no reservoir has each cell at the potentials that favour it least, of those that the two crystals allow. A relaxation has settled once its forces are under 0.12 eV/Å and the next step promises under 0.03 eV, or once they are under 0.35 eV/Å and two steps have gained under 0.03 eV.", "check_against_measurements": {"summary": "This method failed its comparison with measurements on such contacts. Against 8 published barriers of cleanly laid or reacted contacts on bare 6H-SiC, it was 0.39 eV off (root mean square), and 0.18 eV too high on average. Seven more, on oxygen-covered 3C-SiC, were 0.71 eV too low. Over all 15, the difference between two contacts was 0.51 eV off, which is worse than the 0.41 eV of predicting none, and had the right sign in only 12 of 23 pairs that differ by 0.2 eV or more. Most compounds, and interface energies, are unchecked. The calculated gaps are 0.11 to 0.14 eV under the measured ones in Hara's thesis (Kyoto University). So these values are this method's, and aren't known to be a real contact's.", "properties": {}}, "notes": ["with one cell, the barrier is that of the arrangement found, and another search could give a different one", "every interface is clean and at 0 K; the search lets the outer 3 to 4 Å of each crystal mix, which for a reactive metal can take up most or all of the contact, as that may be only 11 Å thick", "the search is short and can miss the lowest arrangement, and the barriers have no image lowering or band bending", "the k-mesh is shifted to leave out the zone's centre, so states at a band's very edge aren't sampled; a negative barrier means that the Fermi level lies in the band, and its size is rough", "VASP supplied the band edges' small steps from the k-mesh to the true extrema, and the spin–orbit shift"], "electron_barrier_eV": 0.69, "hole_barrier_eV": 1.53, "hse06_band_gap_eV": 2.22, "interface_energy_J_per_m2": 2.01, "interface_energy_with_no_reservoir_J_per_m2": 2.41, "values_are": "means over the cells", "cells_without_a_result": 0, "barrier_standard_error_eV": 0.27, "barrier_standard_error_is": "from the 0.27 eV by which such a contact's cells usually scatter", "chemical_potentials_against_the_elements_eV": {"Si": -0.36, "C": -0.36, "Ta": -0.68, "Ni": -0.23}, "cells": [{"contact_face": "(110)", "contact_strains_percent": [4.8, 1.7], "area_angstrom2": 40.2, "formula": "C36Ni29Si41Ta10", "electron_barrier_eV": 0.69, "hole_barrier_eV": 1.53, "interface_energy_J_per_m2": 2.01, "rough_electron_barriers_at_the_semiconductors_upper_and_lower_faces_from_the_field_in_its_middle_eV": [0.61, 0.77], "k_mesh": [6, 4, 1], "largest_force_eV_per_angstrom": 0.118, "relaxation_settled": true, "thickest_mixed_layer_angstrom": 1.4, "contact_atoms": 39, "contact_atoms_over_3.6_angstrom_from_the_semiconductors": 18, "structure_from_the_learned_potential": {"lattice_angstrom": [[3.079, 4.354, 0.0], [-6.157, 4.354, 0.0], [-1.896, 3.452, 32.63]], "species": ["Ni", "Ni", "Ni", "Ni", "Ta", "Ni", "Ta", "Ni", "Ni", "Ni", "Si", "Si", "Si", "Si", "C", "Si", "Si", "C", "C", "Si", "C", "C", "C", "Si", "Si", "Si", "C", "Si", "C", "Si", "C", "Si", "C", "Si", "C", "Si", "C", "Si", "C", "Si", "C", "Si", "C", "Si", "C", "Si", "C", "Si", "C", "Si", "C", "Si", "C", "Si", "C", "Si", "C", "Si", "C", "Si", "C", "Si", "C", "Si", "C", "Si", "C", "Si", "C", "Si", "C", "Si", "C", "C", "C", "Si", "Si", "Si", "C", "Si", "C", "Si", "C", "C", "Si", "Ni", "Ni", "Si", "Ni", "Ta", "Ta", "Si", "Ni", "Ni", "Ni", "Ni", "Ni", "Ta", "Ni", "Ta", "Ni", "Ni", "Ni", "Ni", "Ta", "Ta", "Ni", "Ni", "Ni", "Ni", "Ni", "Ni", "Ta", "Ta", "Ni", "Ni"], "cartesian_positions_angstrom": [[-1.156, 5.831, -13.01], [0.331, 1.518, -12.985], [-2.754, 3.663, -12.976], [1.87, 3.704, -12.942], [-3.489, 5.943, -11.789], [-0.604, 3.605, -11.774], [-1.921, 1.459, -11.604], [-4.872, 3.645, -11.584], [-1.324, 5.674, -10.586], [0.57, 1.753, -10.525], [-2.801, 3.784, -10.379], [2.771, 4.069, -10.115], [0.207, 4.212, -9.839], [-1.536, 6.54, -8.535], [-3.054, 3.265, -8.5], [-1.539, 2.173, -8.481], [1.517, 2.134, -8.466], [-3.117, 7.592, -8.432], [-0.003, 3.237, -8.306], [-3.06, 4.357, -6.967], [-1.54, 5.463, -6.95], [1.54, 5.429, -6.943], [-4.618, 5.403, -6.939], [-0.007, -0.018, -6.927], [-0.012, 4.378, -6.86], [-1.539, 6.539, -5.395], [-3.073, 3.272, -5.408], [-4.617, 6.519, -5.392], [-3.085, 7.614, -5.387], [-1.539, 2.183, -5.388], [0.001, 3.262, -5.364], [-3.079, 4.354, -3.848], [-1.539, 5.442, -3.848], [-6.157, 4.354, -3.848], [-4.618, 5.442, -3.848], [0.0, 4.354, -3.848], [-1.539, 1.088, -3.848], [-1.539, 6.531, -2.309], [-3.079, 3.265, -2.309], [-4.618, 6.531, -2.309], [-3.079, 7.619, -2.309], [-1.539, 2.177, -2.309], [0.0, 3.265, -2.309], [-3.079, 4.354, -0.77], [-1.539, 5.442, -0.77], [-6.157, 4.354, -0.77], [-4.618, 5.442, -0.77], [0.0, 4.354, -0.77], [-1.539, 1.088, -0.77], [-1.539, 6.531, 0.77], [-3.079, 3.265, 0.77], [-4.618, 6.531, 0.77], [-3.079, 7.619, 0.77], [-1.539, 2.177, 0.77], [0.0, 3.265, 0.77], [-3.079, 4.354, 2.309], [-1.539, 5.442, 2.309], [-6.157, 4.354, 2.309], [-4.618, 5.442, 2.309], [0.0, 4.354, 2.309], [-1.539, 1.088, 2.309], [-1.539, 6.531, 3.848], [-3.079, 3.265, 3.848], [-4.618, 6.531, 3.848], [-3.079, 7.619, 3.848], [-1.539, 2.177, 3.848], [0.0, 3.265, 3.848], [-3.074, 4.37, 5.357], [-1.537, 5.451, 5.384], [-6.16, 4.353, 5.413], [-4.615, 5.443, 5.406], [-0.002, 4.346, 5.379], [-1.544, 1.077, 5.4], [-3.072, 3.27, 6.864], [-0.003, 3.208, 6.892], [-1.529, 6.563, 6.913], [-1.554, 2.157, 6.952], [-4.608, 6.512, 6.981], [-3.087, 7.625, 6.987], [-3.012, 4.418, 8.334], [-1.474, 5.447, 8.393], [0.003, 4.309, 8.385], [1.498, 5.455, 8.517], [-4.599, 5.428, 8.541], [-3.079, 8.695, 8.59], [-2.412, 2.685, 9.644], [0.932, 2.536, 9.799], [-1.394, 6.23, 10.147], [-3.018, 7.614, 10.651], [-4.06, 4.773, 10.739], [1.185, 4.907, 10.766], [-0.77, 3.096, 11.057], [-2.978, 2.742, 12.111], [-1.503, 4.987, 12.08], [1.429, 2.705, 12.234], [0.033, 0.735, 12.253], [-3.778, 4.935, 13.314], [-2.341, 7.178, 13.266], [0.76, 4.951, 13.361], [-0.817, 2.802, 13.606], [-1.561, 5.013, 14.624], [0.028, 0.585, 14.677], [-3.143, 2.78, 14.622], [1.559, 2.761, 14.662], [-3.847, 4.95, 15.914], [0.766, 4.951, 15.86], [-0.78, 2.781, 15.996], [-2.319, 7.135, 15.848], [-3.084, 2.766, 17.151], [1.523, 2.778, 17.158], [-1.54, 4.947, 17.147], [-0.012, 0.608, 17.152], [-2.313, 7.132, 18.358], [-0.792, 2.768, 18.479], [0.752, 4.943, 18.392], [-3.854, 4.954, 18.438]]}, "structure_relaxed_in_r2scan": {"lattice_angstrom": [[3.079, 4.354, 0.0], [-6.157, 4.354, 0.0], [-1.912, 3.459, 32.598]], "species": ["Ni", "Ni", "Ni", "Ni", "Ta", "Ni", "Ta", "Ni", "Ni", "Ni", "Si", "Si", "Si", "Si", "C", "Si", "Si", "C", "C", "Si", "C", "C", "C", "Si", "Si", "Si", "C", "Si", "C", "Si", "C", "Si", "C", "Si", "C", "Si", "C", "Si", "C", "Si", "C", "Si", "C", "Si", "C", "Si", "C", "Si", "C", "Si", "C", "Si", "C", "Si", "C", "Si", "C", "Si", "C", "Si", "C", "Si", "C", "Si", "C", "Si", "C", "Si", "C", "Si", "C", "Si", "C", "C", "C", "Si", "Si", "Si", "C", "Si", "C", "Si", "C", "C", "Si", "Ni", "Ni", "Si", "Ni", "Ta", "Ta", "Si", "Ni", "Ni", "Ni", "Ni", "Ni", "Ta", "Ni", "Ta", "Ni", "Ni", "Ni", "Ni", "Ta", "Ta", "Ni", "Ni", "Ni", "Ni", "Ni", "Ni", "Ta", "Ta", "Ni", "Ni"], "cartesian_positions_angstrom": [[-1.166, 5.817, -12.987], [0.34, 1.493, -12.975], [-2.762, 3.644, -12.946], [1.894, 3.683, -12.963], [-3.505, 5.939, -11.749], [-0.605, 3.579, -11.79], [-1.887, 1.409, -11.574], [-4.874, 3.644, -11.585], [-1.312, 5.645, -10.58], [0.566, 1.708, -10.509], [-2.791, 3.772, -10.359], [2.768, 3.992, -10.104], [0.197, 4.156, -9.858], [-1.538, 6.536, -8.538], [-3.059, 3.271, -8.502], [-1.534, 2.19, -8.499], [1.513, 2.142, -8.465], [-3.113, 7.585, -8.407], [-0.002, 3.255, -8.291], [-3.067, 4.362, -6.965], [-1.544, 5.467, -6.945], [1.544, 5.439, -6.947], [-4.623, 5.406, -6.932], [-0.007, -0.014, -6.918], [-0.012, 4.39, -6.856], [-1.544, 6.541, -5.399], [-3.075, 3.271, -5.405], [-4.618, 6.524, -5.395], [-3.087, 7.617, -5.378], [-1.538, 2.189, -5.394], [0.002, 3.266, -5.36], [-3.079, 4.354, -3.848], [-1.539, 5.442, -3.848], [-6.157, 4.354, -3.848], [-4.618, 5.442, -3.848], [0.0, 4.354, -3.848], [-1.539, 1.088, -3.848], [-1.539, 6.531, -2.309], [-3.079, 3.265, -2.309], [-4.618, 6.531, -2.309], [-3.079, 7.619, -2.309], [-1.539, 2.177, -2.309], [0.0, 3.265, -2.309], [-3.079, 4.354, -0.77], [-1.539, 5.442, -0.77], [-6.157, 4.354, -0.77], [-4.618, 5.442, -0.77], [0.0, 4.354, -0.77], [-1.539, 1.088, -0.77], [-1.539, 6.531, 0.77], [-3.079, 3.265, 0.77], [-4.618, 6.531, 0.77], [-3.079, 7.619, 0.77], [-1.539, 2.177, 0.77], [0.0, 3.265, 0.77], [-3.079, 4.354, 2.309], [-1.539, 5.442, 2.309], [-6.157, 4.354, 2.309], [-4.618, 5.442, 2.309], [0.0, 4.354, 2.309], [-1.539, 1.088, 2.309], [-1.539, 6.531, 3.848], [-3.079, 3.265, 3.848], [-4.618, 6.531, 3.848], [-3.079, 7.619, 3.848], [-1.539, 2.177, 3.848], [0.0, 3.265, 3.848], [-3.079, 4.37, 5.354], [-1.54, 5.45, 5.381], [-6.161, 4.354, 5.418], [-4.617, 5.445, 5.404], [-0.004, 4.348, 5.377], [-1.546, 1.08, 5.405], [-3.082, 3.278, 6.857], [-0.002, 3.213, 6.885], [-1.529, 6.559, 6.91], [-1.558, 2.165, 6.958], [-4.609, 6.511, 6.978], [-3.087, 7.624, 6.993], [-3.027, 4.412, 8.346], [-1.47, 5.435, 8.39], [0.01, 4.296, 8.389], [1.485, 5.476, 8.54], [-4.622, 5.448, 8.546], [-3.086, 8.695, 8.601], [-2.311, 2.762, 9.707], [0.968, 2.589, 9.79], [-1.303, 6.27, 10.097], [-2.986, 7.527, 10.652], [-4.114, 4.766, 10.721], [1.208, 4.948, 10.785], [-0.669, 3.091, 11.122], [-3.002, 2.763, 12.111], [-1.532, 5.011, 12.028], [1.438, 2.7, 12.247], [0.038, 0.708, 12.267], [-3.769, 4.939, 13.334], [-2.334, 7.181, 13.32], [0.712, 4.941, 13.359], [-0.84, 2.78, 13.624], [-1.572, 5.0, 14.627], [0.022, 0.588, 14.678], [-3.148, 2.778, 14.635], [1.548, 2.751, 14.676], [-3.852, 4.936, 15.912], [0.764, 4.952, 15.857], [-0.784, 2.784, 15.994], [-2.332, 7.123, 15.85], [-3.092, 2.758, 17.15], [1.52, 2.772, 17.16], [-1.544, 4.944, 17.143], [-0.014, 0.606, 17.142], [-2.326, 7.131, 18.346], [-0.791, 2.758, 18.465], [0.763, 4.921, 18.374], [-3.874, 4.964, 18.422]]}}], "notes_on_the_results": {"notes": ["the search could add or remove atoms at the chemical potentials given, as if from a reservoir, and the interface energy includes what that gained; had the two crystals been their only source, with pure elements left over, the same cells would give 2.41 J/m², or less if those elements reacted in turn"]}, "run_times": ["structure search with the learned potential PET-MAD, 2 runs (116 to 210 atoms): 472 to 987 s each on 16 vCPUs (AMD EPYC).", "r²SCAN relaxation in our DFT code (116 atoms): 145 s on 16 vCPUs (Intel Xeon).", "r²SCAN single point in our DFT code (116 atoms): 605 s on 16 vCPUs (Intel Xeon)."]}